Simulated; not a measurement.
{"material": "amorphous Si₂₇As₂₀Te₅₃", "nominal_atomic_percent": {"As": 20.0, "Si": 27.0, "Te": 53.0}, "how_its_cells_were_made": "A learned potential (a NEP) cooled 6 melts of about 100 atoms (starting temperature 1200 K) at 0.7 K/ps, under 0.3 GPa, and another, PET-MAD, annealed them. VASP, in r²SCAN+rVV10 without spin, then relaxed each glass's atoms and volume at 0 K. The melts were cooled under a load, which was chosen to bring six trial glasses near their measured densities. So fast a quench leaves more disorder than a real glass has, and the composition may really crystallise or unmix.", "cell": "Number 3 of 6. One cell's values scatter about the glass's.", "atoms_in_the_cell": {"As": 20, "Si": 27, "Te": 53}, "structure": {"method": "A learned potential's quench, last relaxed in r²SCAN+rVV10 by our DFT code.", "cubic_cell_side_angstrom": 15.005, "positions_angstrom": {"As": [[7.75, 13.91, 12.0], [5.52, 5.56, 13.03], [3.47, 12.86, 13.63], [9.17, 11.86, 6.61], [2.06, 3.92, 12.58], [12.86, 12.09, 14.14], [11.91, 6.6, 10.7], [1.15, 9.45, 6.96], [0.18, 11.31, 9.72], [12.27, 10.02, 5.83], [0.12, 5.35, 7.84], [12.22, 13.6, 1.01], [1.19, 11.9, 13.74], [5.52, 7.85, 14.01], [8.94, 13.65, 3.08], [13.4, 6.66, 6.68], [2.19, 4.35, 14.98], [9.04, 8.5, 13.34], [1.63, 8.37, 4.71], [1.0, 14.09, 3.92]], "Si": [[1.23, 9.39, 2.52], [8.07, 1.88, 3.8], [0.78, 1.96, 6.7], [7.97, 13.51, 5.3], [3.36, 5.84, 11.99], [7.65, 8.12, 7.75], [2.18, 6.76, 0.1], [13.47, 3.75, 8.55], [4.12, 7.7, 0.98], [11.53, 5.64, 12.84], [13.86, 8.91, 7.24], [14.56, 7.15, 4.68], [0.85, 4.16, 5.89], [8.6, 5.3, 3.64], [14.32, 14.69, 0.89], [8.32, 14.56, 9.74], [2.02, 0.19, 5.74], [8.11, 11.59, 2.23], [0.46, 11.71, 7.32], [14.53, 13.39, 12.89], [5.6, 5.91, 8.69], [9.34, 10.67, 14.31], [14.82, 4.61, 12.1], [9.41, 2.18, 12.03], [0.84, 12.86, 0.91], [5.52, 13.67, 11.12], [4.0, 2.99, 7.13]], "Te": [[2.36, 7.97, 12.88], [8.54, 0.85, 6.07], [13.0, 9.86, 9.43], [14.47, 6.88, 11.01], [10.72, 11.99, 12.62], [10.18, 13.25, 8.54], [8.59, 7.77, 4.11], [5.54, 12.88, 4.98], [3.37, 10.13, 1.38], [7.52, 6.96, 9.98], [5.19, 6.92, 3.0], [2.87, 13.86, 2.08], [2.21, 2.32, 8.78], [3.32, 6.47, 9.56], [14.58, 11.28, 2.41], [13.43, 12.41, 6.02], [11.44, 7.83, 14.09], [10.54, 4.39, 4.96], [7.23, 1.38, 12.91], [14.61, 1.11, 2.95], [7.08, 10.69, 7.98], [7.86, 10.88, 10.55], [10.27, 10.41, 1.66], [2.4, 13.34, 7.43], [6.52, 3.85, 3.95], [14.82, 4.84, 3.69], [10.29, 0.14, 0.18], [5.62, 7.24, 6.54], [6.68, 10.51, 4.07], [13.38, 4.55, 14.19], [4.77, 3.98, 14.96], [6.11, 3.46, 8.42], [7.06, 0.24, 2.21], [14.04, 2.63, 10.72], [4.35, 1.12, 5.39], [10.38, 2.58, 2.79], [11.51, 1.11, 12.88], [3.63, 0.01, 12.13], [3.26, 4.89, 5.63], [7.72, 7.56, 0.51], [13.31, 1.66, 7.08], [5.99, 14.38, 8.72], [0.06, 7.62, 1.11], [9.22, 4.64, 12.64], [9.04, 4.91, 1.16], [11.22, 4.83, 8.86], [9.82, 7.56, 6.57], [7.06, 11.66, 14.93], [9.49, 1.81, 9.55], [0.04, 0.73, 13.73], [14.16, 13.6, 10.39], [12.68, 8.49, 3.65], [4.71, 11.36, 11.78]]}}, "density": {"method": "The volume that VASP's r²SCAN+rVV10 gave after the learned potential's quench.", "known_error": "It was about 4% under the measured density in 32 chalcogenide glasses and films.", "g_per_cm3": 4.43}, "thermal_conductivity": {"method": "Calculated by the harmonic theory of Allen and Feldman, in r²SCAN+rVV10 without spin, by our plane-wave PAW DFT code. That relaxed the cell's atoms again at its volume, to 0.003 eV/Å, and found its force constants by perturbation theory, at 300 eV and Γ. They were interpolated to 4×4×4 wavevectors, with the long-ranged forces of the Born charges. A mode's diffusivity sums its couplings to the others by the heat flux, and we gave that sum's delta function a Gaussian's standard deviation of 0.38 meV, which is four spacings of the lower half of the modes. The modes have Bose–Einstein statistics, and the structure is frozen at every temperature. Anharmonicity, the long free paths of sound waves, any electrons' heat and a film's interfaces are left out.", "known_error": "It usually reads low, and it failed its check on changes. For about 35 chalcogenide glasses and films at room temperature, it gave a median of about 0.75 of the measured value, and 0.6 to 1.15 for eight in ten. Most bulk selenides read about 0.7, as did Ge₂Sb₂Te₅, the best-measured film, while one laboratory's films and two Te-rich glasses mostly read high. It followed the changes among bulk Ge–Ga–Se glasses, but among like tellurides it did worse than assuming none. Other temperatures are unchecked, and many such glasses soften or crystallise below 600 K.", "at_300_k_w_per_m_k": 0.112, "along_x_y_and_z_at_300_k_w_per_m_k": [0.1, 0.121, 0.115], "by_temperature_w_per_m_k": {"100 K": 0.101, "150 K": 0.106, "200 K": 0.109, "250 K": 0.111, "300 K": 0.112, "400 K": 0.113, "500 K": 0.114, "600 K": 0.114}}, "dielectric_response": {"method": "Perturbation theory in r²SCAN+rVV10 by our DFT code, on one shifted k-point, with the ions' part from the harmonic modes at Γ. One soft mode can dominate that part in a cell.", "known_error": "These weren't checked against measurements, and defect levels in a quenched cell's gap can inflate them. In 99 chalcogenide cells the electronic constant was a median 6% above that of a method in VASP, and the static one 9%.", "electronic_dielectric_constant": 9.59, "static_dielectric_constant": 12.7, "mean_born_charges_e": {"As": -0.03, "Si": 1.71, "Te": -0.86}}, "run_times": ["r²SCAN+rVV10 relaxation, perturbation theory with a field and Allen–Feldman sums in our DFT code (100 atoms): 1,064 s on 16 vCPUs (AMD EPYC)."]}